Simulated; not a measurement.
{"formula": "La8GeSb5", "space_group": "I-4", "property": "orbital make-up of the electronic states", "method": {"name": "r²SCAN+rVV10, with Löwdin's projections of the states", "program": "our DFT code", "known_error": "In our tests on 61 crystals, our DFT code and VASP agreed within 0.05 eV on a centre and 1 point on a share nine times in ten, but another choice of orbitals often changes a share by 10 to 60% of itself, and typically moves a centre by 0.1 eV, or by 0.3 for an early metal's d and 0.7 for a metal's p."}, "notes": ["Our DFT code projects the states on free atoms' orbitals, made orthogonal by Löwdin's method, and our own script averages over energy, so counts and shares are approximate.", "A shell's centre is the mean energy of the middle 80% of its filled states, over all its element's atoms, and its marks are the means around their 10% and 90% points. Its count includes its share of the bonds, so a formally empty shell has one too.", "Energies are from the Fermi level, and states are counted down to −12 eV, or −17 for La 5d, Ge 4s, Ge 4p, Sb 5s and Sb 5p. A shell may have gaps between its marks, so its centre is a mean and needn't be a level. Weight in a distant band can pull a mark far out, and the centre too.", "Densities of states are of both spins, and are converged to about 5%, except beside narrow peaks and in dips. Those at the Fermi level are averaged over about 0.1 eV, so beside a steep edge they take in its tail.", "The rest of the states lies in shells that aren't named, such as most elements' outer s, or in no orbital, as between the atoms. Most metals' empty p shells aren't projected on, so their neighbours' counts and shares take in part of that weight.", "The d shell of La is wide enough to take in part of the neighbours' states, so its weight in the filled states and at the Fermi level can be too high.", "The f shell of La is empty in the free atom, so its count is mixed in from other states, and its weight in the filled states and at the Fermi level depends much on the projection.", "These states are calculated without spin–orbit coupling, which would split Sb 5p."], "structure": {"cell": {"a": 9.602, "c": 9.675}, "sites": [["La", "8g", 0.07, 0.1772, 0.3005], ["La", "8g", 0.0703, 0.3085, 0.9484], ["Ge", "2a", 0, 0, 0], ["Sb", "2c", 0, 0.5, 0.25], ["Sb", "8g", 0.1211, 0.2517, 0.6235]], "relaxed_in": "r²SCAN+rVV10", "starting_structure": "a calculated one from the Alexandria database"}, "values": {"filled_shells": {"La 5d": {"electrons_per_atom": 2.2, "centre_eV": -2.05, "lower_mark_eV": null, "upper_mark_eV": -0.1}, "La 4f": {"electrons_per_atom": 0.1, "centre_eV": -1.68, "lower_mark_eV": -4.2, "upper_mark_eV": -0.1}, "Ge 4s": {"electrons_per_atom": 1.4, "centre_eV": -7.8, "lower_mark_eV": -7.8, "upper_mark_eV": -7.5}, "Ge 4p": {"electrons_per_atom": 3.0, "centre_eV": -1.59, "lower_mark_eV": -2.7, "upper_mark_eV": -1.2}, "Sb 5s": {"electrons_per_atom": 1.5, "centre_eV": -9.28, "lower_mark_eV": -9.6, "upper_mark_eV": -8.9}, "Sb 5p": {"electrons_per_atom": 3.6, "centre_eV": -2.56, "lower_mark_eV": -3.6, "upper_mark_eV": -1.7}}, "states_at_the_fermi_level_per_eV_per_atom": 1.09, "mean_states_per_eV_per_atom_in_ranges_from_the_fermi_level": {"−1.5 to 0 eV": 0.45, "−0.3 to 0 eV": 1.1, "0 to 0.3 eV": 1.02, "0 to 1.5 eV": 1.17}, "shares_at_the_fermi_level_percent": {"La 5d": 80, "La 4f": 7, "Sb 5p": 5, "Ge 4p": 2, "the rest": 6}, "states_at_the_fermi_level_per_eV_per_atom_of_its_element": {"La 5d": 1.53, "La 4f": 0.14, "Ge 4s": 0.01, "Ge 4p": 0.24, "Sb 5s": 0.01, "Sb 5p": 0.15}}, "ground_state": {"method": "r²SCAN+rVV10", "program": "our DFT code", "energy_above_hull_meV_per_atom": 9, "magnetic_order": "none"}, "notes_on_the_results": {"notes": ["Part of La 5d lies far down, among the s bands, which pull its lower mark down to −6.4 eV, so that isn't given as a value.", "Within 1.5 eV of the Fermi level the density of states, per eV and atom and averaged over about 0.1 eV, is highest (3.02) at the upper end of that range. Unaveraged, it is under 0.002, as in a gap or a very light band, from about −0.88 to −0.58 eV."]}, "run_times": {"this_property": ["Our DFT code, r²SCAN+rVV10 single point with density of states (14 atoms, 6×6×6 k-mesh, 10×10×10 k-mesh for the density of states): 3.3 min on 16 vCPUs (Intel Xeon)."]}}